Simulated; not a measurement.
{"formula": "SnSbS2Br", "space_group": "P2_1/m", "property": "band gap", "method": {"name": "HSE06, without phonons or spin–orbit coupling, but for the values that name the coupling", "program": "dft", "known_error": "In our tests on 150 semiconductors to which it gave 1 to 4 eV, HSE06 missed the measured gap by 0.3 eV on average, and was up to about 1 eV too narrow in ionic ones."}, "notes": ["HSE06's band edges were sought on its k-mesh, at points where the ground state's bands lie at or near their edges, and where its own levels pointed to a narrower gap. So a place that symmetry doesn't fix is usually taken from those bands, and is only rough.", "The change that spin–orbit coupling makes to the gap is from HSE06 made self-consistent with it.", "Coordinates of k are in the reciprocal axes of the conventional cell."], "structure": {"cell": {"a": 7.915, "b": 3.899, "c": 10.1, "beta": 104.58}, "sites": [["Sn", "2e", 0.2187, 0.25, 0.0127], ["Sb", "2e", 0.7168, 0.25, 0.5401], ["S", "2e", 0.4357, 0.25, 0.3534], ["S", "2e", 0.8945, 0.25, 0.8593], ["Br", "2e", 0.1867, 0.25, 0.6443]], "relaxed_in": "r²SCAN+rVV10", "starting_structure": "a calculated one from the Alexandria database"}, "values": {"band_gap_eV": 1.69, "gap_type": "indirect", "valence_top_at": "near k = (0, 0.1, 0)", "conduction_bottom_at": "zone-boundary point k = (0.5, 0, −0.5)", "least_direct_gap_eV": 2.05, "least_direct_gap_at": "zone-boundary point k = (0.5, 0, −0.5)", "band_gap_with_spin_orbit_eV": 1.65, "least_direct_gap_with_spin_orbit_eV": 2.0}, "ground_state": {"method": "r²SCAN+rVV10", "program": "dft", "energy_above_hull_meV_per_atom": 77, "band_gap_eV": 1.31, "band_gap_with_spin_orbit_eV": 1.27, "magnetic_order": "none"}, "run_times": {"this_property": ["HSE06 single point with band energies, 2 runs (10 atoms): 12 s (18 k-points, bands at 2 k-points) and 22 s (48 k-points, bands at 5 k-points) on 16 vCPUs (Intel Xeon).", "HSE06+SOC single point with band energies (10 atoms, 18 k-points, bands at 2 k-points): 73 s on 16 vCPUs (Intel Xeon).", "Together these used 29 vCPU-minutes."]}}